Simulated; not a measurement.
{"formula": "ZnIn2SnF6", "space_group": "R-3", "property": "refractive index and optical absorption", "method": {"name": "r²SCAN by independent particles, moved to HSE06's gap, without excitons, local fields, phonons or spin–orbit coupling", "program": "dft", "known_error": "In our tests on 54 crystals with direct gaps over 1.2 eV, it missed the refractive index measured below the gap by 3% on average, while Abbe numbers were about a quarter too high, and absorption near the edge was often only half the measured."}, "notes": ["The onsets share the error of HSE06's gap. In our tests on 31 oxides and halides of Zn, Cd, Ga, In, Ge, Sn or Sb, HSE06's gap was nearly always narrower than the measured one, by 0.55 eV on average.", "Coordinates of k are in the reciprocal axes of the conventional cell.", "The remaining notes are on the crystal's structure and ground state.", "The gap of a halide in r²SCAN is typically 25 to 35% too narrow, by our tests."], "structure": {"cell": {"a": 6.589, "c": 12.777}, "sites": [["Zn", "3a", 0, 0, 0], ["In", "6c", 0, 0, 0.2426], ["Sn", "3b", 0, 0, 0.5], ["F", "18f", 0.0506, 0.2561, 0.1046]], "relaxed_in": "r²SCAN", "starting_structure": "a calculated one from the Alexandria database"}, "values": {"refractive_index_at_long_wavelengths": 2.19, "electronic_permittivity": 4.89, "refractive_index_at_589_nm": 2.43, "refractive_index_at_589_nm_by_polarisation": {"across c": 2.09, "along c": 3.11}, "birefringence_at_long_wavelengths": 0.634, "birefringence_at_589_nm": 1.018, "abbe_number": 5.1, "onset_of_direct_absorption_at_1_per_μm_eV": 2.91, "onset_above_band_gap_eV": 0.25, "onset_of_direct_absorption_at_10_per_μm_eV": 2.96, "direct_absorption_at_589_nm_per_μm": 0, "efficiency_of_an_ideal_solar_cell_0.5_μm_thick_by_direct_absorption_percent": 5.1}, "ground_state": {"method": "r²SCAN", "program": "dft", "energy_above_hull_meV_per_atom": 113, "magnetic_order": "none"}, "notes_on_the_results": {"notes": ["Every transition is moved up by 0.49 eV, which makes the least direct gap 2.91 eV, as in HSE06. The band gap in HSE06 is 2.66 eV, and without phonons nothing is absorbed between the two.", "The transition across r²SCAN's least direct gap, at a point near k = (0.3, 0.34, 0.56), is allowed: its Kane energy 2|p|²/m is 2.10 eV, as a mean over polarisations (0.19 across c and 5.9 along c).", "The polarisations' onsets lie close together: their spread, from where one reaches 1 per μm to where all do, is 0.01 eV.", "Up to 10 eV, the mean ε₂, smoothed by 0.1 eV, has peaks of 10 at 3.3 eV, 3.9 at 7.1 eV and 1.9 at 9.4 eV.", "The mean indices, the absorption, its onsets and the efficiency are from n and k averaged over the three principal polarisations, whose permittivities are the eigenvalues of the complex tensor. The electronic permittivity is the mean of those eigenvalues in the static limit, and so needn't be the mean index squared.", "Sunlight (AM1.5G) offers 4.4 mA/cm² above the band gap of 2.66 eV, of which a film 500 nm thick on a mirror, with no reflection at its front, absorbs 2.4 by direct transitions. With only the radiative loss of a perfect absorber with that gap, a film's efficiency would be 5.1%."]}, "run_times": {"this_property": ["HSE06 single point with band energies (10 atoms, 4×4×4 k-mesh, bands at 4 k-points): 22 s on 16 vCPUs (AMD EPYC).", "r²SCAN single point with independent-particle optics (10 atoms, 5×5×5 k-mesh, 81 bands, k·p interpolation between the k-points): 25 s on 4 vCPUs (AMD EPYC).", "r²SCAN single point with independent-particle optics (10 atoms, 5×5×5 k-mesh, 1 k-point for the optics, 16 empty bands): 10 s on 4 vCPUs (AMD EPYC).", "Together these used 8.2 vCPU-minutes."]}}